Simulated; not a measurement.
{"material": "amorphous SiO₂/largely crystalline HfO₂ with an oxide layer of 75% Tl and 25% La", "family": "dipole layers between amorphous silica and largely crystalline hafnia", "design": {"dopant": "Tl", "codopant": "La", "share": 25}, "added_cations_1e14_per_cm2": {"La": 1.81, "Tl": 5.44}, "method": "Learned potentials made this structure. NEP89 quenched the two films, and PET-MAD relaxed them, and then, with every mass set to 25 u, melted the middle of the stack at 5000 K, held it at 3200 K for 4.5 ps, cooled it to 1400 K in 9 ps and then to 100 K, and relaxed it. r²SCAN at 500 eV (PAW, Γ point, dipole correction) then relaxed it for up to 12 steps, towards 0.12 eV/Å. Atoms tagged 0 stayed where the potentials put them, and those tagged 2 moved as one body. The undoped stacks' and crystalline oxides' values were calculated beforehand in the DFT code, with the same PAW files. A threshold shift is the vacuum step of a blank, which is the same stack with a layer of HfO₂, less this stack's.", "check_against_measurements": "This method missed its check: for six elements, differences between mean shifts were 0.32 V off, where 0.25 was allowed and predicting no change gives 0.44. That supports a large change's direction, and not its size. The other quantities are unchecked. No measured shift was compared for Tl.", "limits": "There is no silicon channel, gate metal or fixed charge, and the layer was put at the interface by hand. The potentials have no explicit long-range electrostatics. PET-MAD's energies favour large dipoles more than r²SCAN's do, so it probably exaggerates differences between layers. The slab's free faces can set its gap. The melt's height is fixed by an assumed volume for each oxide, which the added thickness mostly repeats.", "note": "This is one small glass. Its step scatters from glass to glass by 0.6 to 1.2 V, depending on the layer, so only the mean of many is a prediction. A state's shares are as the DFT code divides it among the atoms, and another division would give other shares.", "zero_of_the_shifts": "The blank only adds HfO₂ to HfO₂, which should shift nothing, yet its vacuum step lies 0.26 ± 0.05 V from that of the stack with no layer, for an unknown cause. So the zero of these shifts is unsure by about that much, and those from the blank were mostly more negative than the measured ones.", "threshold_shift_of_all_cells_V": {"mean": -1.09, "standard_error": 0.087, "cells": 125, "mean_from_the_stack_with_no_layer": -0.82}, "r2SCAN": {"vacuum_step_hafnia_less_silica_eV": -1.126, "slab_gap_eV": 3.204, "highest_filled_state_shares": {"Si": 0.02, "O": 0.64, "Hf": 0.02, "La": 0.0, "Tl": 0.32}, "lowest_empty_state_shares": {"Si": 0.01, "O": 0.33, "Hf": 0.05, "La": 0.03, "Tl": 0.57}, "threshold_shift_V": -0.501, "largest_force_left_eV_per_angstrom": 0.135, "dopants": {"La": {"effective_coordination_number": 4.87, "oxygen_bond_angstrom": 2.328, "share_of_its_oxygens_on_Si": 0.4, "share_of_its_oxygens_on_Hf": 0.7}, "Tl": {"effective_coordination_number": 3.98, "oxygen_bond_angstrom": 2.642, "share_of_its_oxygens_on_Si": 0.52, "share_of_its_oxygens_on_Hf": 0.67}}, "Si_O_Si_bridges": 42, "oxygens_on_one_Si": 11, "O_O_bonds": 0}, "structure_from_the_learned_potentials": {"cell_angstrom": [10.5, 10.5, 29.0], "elements": "Si Si O O Si O O Si O Si Si Si O O O O Si Si O O O O Si O O O O O Si O Si O O O O O Si O Si O Si O O O O O O O O O Si O Si Si Si Si O Si O O O O O Si Si O O O O O O Si O O O O O O Hf O O O O O Hf O O Hf O Hf O O Hf O O O Hf Hf O Hf Hf O O Hf O O O O Hf Hf O Hf Hf Hf O O O O Hf O O O O O O O Hf O Hf Hf O O Hf O O O O Hf Hf Hf O Hf O O O La Tl La Tl Tl O Tl Tl Tl O O O O", "tags": "10011110111001011101001010100101101010011100011111101000111000010011101011221221211222222111112112122221121222212121111222111111212221212121112211111111111111", "positions_angstrom": [[7.331, 6.192, 12.414], [10.06, 7.42, 6.248], [2.42, 7.739, 7.386], [3.63, 8.165, 9.737], [0.189, 2.603, 15.791], [0.771, 3.413, 9.474], [8.986, 4.328, 10.14], [6.4, 3.985, 6.794], [6.778, 0.652, 10.962], [2.43, 0.297, 12.036], [10.239, 1.527, 13.039], [7.18, 6.887, 5.941], [9.618, 8.591, 7.299], [6.259, 6.107, 11.138], [2.889, 2.609, 8.31], [0.551, 9.637, 9.91], [10.4, 3.844, 10.739], [7.816, 3.48, 9.43], [6.654, 5.325, 5.851], [0.55, 5.129, 11.483], [2.307, 5.9, 5.59], [6.117, 7.909, 5.211], [4.757, 5.443, 11.148], [0.992, 3.598, 6.784], [4.249, 4.641, 9.84], [8.722, 7.001, 5.382], [0.554, 7.832, 11.759], [6.251, 1.048, 8.358], [8.091, 9.01, 7.664], [6.678, 3.36, 10.626], [3.432, 8.661, 8.236], [2.336, 0.851, 10.506], [2.804, 9.198, 12.041], [0.709, 1.144, 8.231], [4.895, 4.236, 12.272], [4.889, 4.062, 7.363], [10.4, 6.416, 12.276], [2.571, 5.163, 8.065], [4.986, 8.916, 5.836], [8.957, 9.461, 11.755], [1.595, 0.172, 9.201], [1.044, 3.85, 16.361], [0.806, 8.001, 5.343], [0.138, 6.085, 7.008], [6.625, 2.439, 6.213], [6.357, 2.281, 13.305], [0.285, 6.28, 13.828], [6.928, 7.167, 13.612], [10.288, 2.598, 11.816], [8.375, 1.954, 9.243], [3.951, 8.231, 11.32], [2.778, 10.134, 8.229], [10.457, 9.293, 11.38], [1.266, 2.675, 8.119], [3.678, 4.028, 8.43], [6.469, 0.862, 6.733], [3.757, 6.616, 11.728], [6.378, 3.478, 12.226], [8.821, 1.145, 13.651], [7.447, 4.266, 7.993], [7.717, 10.283, 6.677], [4.834, 8.659, 7.442], [3.55, 8.438, 5.149], [7.354, 0.662, 9.5], [1.484, 5.181, 6.839], [7.299, 7.582, 7.427], [3.153, 1.198, 13.081], [7.968, 9.679, 9.126], [0.681, 0.135, 12.416], [5.354, 0.035, 5.808], [5.333, 8.813, 11.761], [2.321, 7.546, 5.771], [5.058, 0.793, 19.966], [2.519, 4.34, 20.102], [3.619, 4.283, 23.8], [6.064, 7.778, 23.848], [10.276, 4.037, 19.445], [6.384, 6.026, 22.036], [7.501, 0.778, 22.315], [5.064, 4.217, 19.877], [3.663, 6.022, 21.839], [7.9, 9.743, 18.107], [5.186, 5.811, 17.935], [8.918, 9.525, 21.839], [7.502, 4.277, 22.322], [8.872, 7.778, 23.796], [3.618, 0.778, 23.791], [2.253, 7.775, 22.317], [6.06, 0.773, 23.84], [1.382, 4.445, 18.292], [0.041, 9.374, 18.148], [2.307, 2.477, 18.311], [9.116, 9.495, 19.712], [10.255, 0.905, 19.694], [8.866, 0.78, 23.792], [9.17, 3.114, 15.63], [1.24, 7.765, 18.685], [10.166, 6.025, 23.424], [10.299, 7.75, 20.073], [2.253, 4.277, 22.322], [4.918, 9.524, 23.419], [6.383, 2.528, 22.033], [1.138, 9.526, 22.037], [6.424, 4.202, 18.256], [0.061, 6.153, 18.118], [6.063, 4.273, 23.851], [2.521, 7.778, 20.218], [8.912, 2.531, 21.839], [4.915, 6.024, 23.427], [2.25, 0.778, 22.32], [3.662, 2.534, 21.841], [9.108, 5.984, 19.659], [7.504, 7.775, 22.321], [3.87, 2.51, 19.698], [1.134, 6.025, 22.03], [6.729, 0.926, 16.102], [2.514, 0.716, 20.172], [7.826, 7.769, 20.062], [8.967, 2.528, 19.785], [8.87, 4.283, 23.797], [3.666, 9.523, 21.835], [1.133, 2.526, 22.03], [2.52, 9.482, 18.197], [4.991, 7.776, 19.773], [2.556, 6.134, 18.165], [0.334, 1.288, 16.738], [1.296, 0.635, 18.457], [7.737, 0.749, 20.179], [10.165, 9.525, 23.426], [3.974, 5.982, 19.666], [0.814, 7.774, 23.847], [0.809, 0.778, 23.849], [4.915, 2.526, 23.426], [7.779, 4.269, 20.19], [0.813, 4.274, 23.847], [7.781, 2.508, 18.196], [3.622, 7.776, 23.79], [3.961, 9.554, 19.69], [10.164, 2.526, 23.424], [6.478, 0.815, 18.395], [5.16, 2.441, 18.055], [7.353, 2.473, 15.116], [6.389, 9.524, 22.028], [8.912, 6.028, 21.839], [7.381, 4.589, 12.937], [6.995, 9.934, 12.754], [9.25, 9.758, 15.996], [6.483, 7.773, 18.036], [9.046, 5.838, 15.613], [4.086, 0.807, 15.971], [5.178, 9.772, 17.95], [2.113, 7.56, 14.428], [5.219, 5.799, 15.028], [2.798, 3.509, 13.685], [6.486, 3.958, 16.094], [8.831, 6.502, 11.901], [7.842, 5.776, 18.129], [0.663, 2.115, 14.265]]}, "structure_after_r2SCAN": {"cell_angstrom": [10.5, 10.5, 29.0], "elements": "Si Si O O Si O O Si O Si Si Si O O O O Si Si O O O O Si O O O O O Si O Si O O O O O Si O Si O Si O O O O O O O O O Si O Si Si Si Si O Si O O O O O Si Si O O O O O O Si O O O O O O Hf O O O O O Hf O O Hf O Hf O O Hf O O O Hf Hf O Hf Hf O O Hf O O O O Hf Hf O Hf Hf Hf O O O O Hf O O O O O O O Hf O Hf Hf O O Hf O O O O Hf Hf Hf O Hf O O O La Tl La Tl Tl O Tl Tl Tl O O O O", "tags": "10011110111001011101001010100101101010011100011111101000111000010011101011221221211222222111112112122221121222212121111222111111212221212121112211111111111111", "positions_angstrom": [[7.289, 5.853, 12.661], [10.06, 7.42, 6.248], [2.42, 7.739, 7.386], [3.686, 8.117, 9.712], [0.236, 2.266, 15.528], [0.738, 3.456, 9.432], [8.912, 4.306, 10.162], [6.4, 3.985, 6.794], [6.744, 0.612, 10.915], [2.363, 0.1, 11.992], [10.194, 1.314, 12.807], [7.18, 6.887, 5.941], [9.618, 8.591, 7.299], [6.307, 5.947, 11.306], [2.889, 2.609, 8.31], [0.489, 9.554, 9.778], [10.324, 3.763, 10.703], [7.783, 3.443, 9.404], [6.654, 5.325, 5.851], [0.451, 4.961, 11.582], [2.307, 5.9, 5.59], [6.117, 7.909, 5.211], [4.797, 5.316, 11.184], [0.992, 3.598, 6.784], [4.279, 4.606, 9.829], [8.722, 7.001, 5.382], [0.406, 7.635, 11.476], [6.251, 1.048, 8.358], [8.091, 9.01, 7.664], [6.594, 3.246, 10.523], [3.432, 8.661, 8.236], [2.285, 0.744, 10.5], [2.688, 8.991, 11.967], [0.709, 1.144, 8.231], [4.873, 4.044, 12.24], [4.889, 4.062, 7.363], [10.436, 6.332, 12.337], [2.571, 5.163, 8.065], [4.986, 8.916, 5.836], [8.876, 9.305, 11.648], [1.554, 0.125, 9.171], [1.204, 3.462, 16.001], [0.806, 8.001, 5.343], [0.138, 6.085, 7.008], [6.625, 2.439, 6.213], [6.24, 1.973, 13.164], [0.635, 6.369, 13.777], [6.694, 6.577, 13.954], [10.23, 2.398, 11.609], [8.392, 1.931, 9.22], [3.906, 8.079, 11.31], [2.778, 10.134, 8.229], [10.358, 9.123, 11.21], [1.266, 2.675, 8.119], [3.678, 4.028, 8.43], [6.469, 0.862, 6.733], [3.743, 6.468, 11.69], [6.307, 3.213, 12.134], [8.77, 1.002, 13.43], [7.447, 4.266, 7.993], [7.717, 10.283, 6.677], [4.834, 8.659, 7.442], [3.55, 8.438, 5.149], [7.361, 0.649, 9.476], [1.484, 5.181, 6.839], [7.299, 7.582, 7.427], [3.091, 0.969, 13.052], [7.97, 9.669, 9.12], [0.598, -0.079, 12.267], [5.354, 0.035, 5.808], [5.244, 8.656, 11.884], [2.321, 7.546, 5.771], [5.158, 0.33, 19.559], [2.617, 3.876, 19.714], [3.725, 3.808, 23.389], [6.17, 7.302, 23.437], [10.365, 3.551, 19.035], [6.49, 5.55, 21.625], [7.607, 0.302, 21.904], [5.151, 3.77, 19.532], [3.769, 5.547, 21.428], [7.999, 9.288, 17.677], [5.28, 5.359, 17.584], [9.024, 9.05, 21.428], [7.607, 3.801, 21.911], [8.978, 7.302, 23.385], [3.724, 0.303, 23.38], [2.358, 7.299, 21.906], [6.165, 0.298, 23.43], [1.496, 3.995, 17.946], [0.132, 8.914, 17.726], [2.416, 2.016, 17.915], [9.205, 9.035, 19.292], [10.353, 0.43, 19.3], [8.971, 0.304, 23.381], [9.239, 2.84, 15.438], [1.34, 7.313, 18.291], [10.272, 5.55, 23.014], [10.412, 7.306, 19.68], [2.358, 3.801, 21.911], [5.023, 9.048, 23.008], [6.489, 2.052, 21.622], [1.244, 9.051, 21.626], [6.526, 3.75, 17.956], [0.162, 5.689, 17.754], [6.169, 3.797, 23.44], [2.634, 7.309, 19.811], [9.017, 2.055, 21.428], [5.02, 5.548, 23.016], [2.355, 0.302, 21.909], [3.768, 2.058, 21.43], [9.209, 5.535, 19.27], [7.61, 7.3, 21.91], [3.972, 2.046, 19.305], [1.239, 5.549, 21.619], [6.807, 0.531, 15.706], [2.613, 0.249, 19.764], [7.938, 7.305, 19.637], [9.064, 2.045, 19.374], [8.976, 3.808, 23.386], [3.771, 9.048, 21.424], [1.238, 2.05, 21.619], [2.611, 9.023, 17.791], [5.104, 7.324, 19.37], [2.661, 5.682, 17.772], [0.368, 0.919, 16.422], [1.394, 0.18, 18.071], [7.833, 0.277, 19.758], [10.27, 9.049, 23.015], [4.073, 5.551, 19.282], [0.92, 7.298, 23.436], [0.914, 0.302, 23.438], [5.02, 2.05, 23.015], [7.877, 3.792, 19.785], [0.918, 3.798, 23.436], [7.87, 2.05, 17.786], [3.727, 7.301, 23.379], [4.07, 9.091, 19.269], [10.269, 2.051, 23.013], [6.555, 0.349, 17.968], [5.26, 2.013, 17.69], [7.418, 2.179, 14.879], [6.494, 9.049, 21.617], [9.017, 5.552, 21.428], [7.412, 4.19, 12.886], [6.93, 9.872, 12.694], [9.364, 9.375, 15.588], [6.582, 7.323, 17.594], [9.226, 5.468, 15.445], [4.028, 0.682, 15.518], [5.28, 9.299, 17.555], [2.416, 7.639, 14.454], [4.863, 5.209, 15.032], [2.452, 3.586, 13.28], [6.495, 3.621, 15.827], [8.806, 6.342, 12.356], [7.946, 5.322, 17.751], [0.66, 1.844, 13.994]]}, "run_times": ["melt and quench of 2 cells with the learned potential PET-MAD, 64 runs (158 atoms): 2,806 to 4,915 s each on 4 vCPUs (AMD EPYC, Intel Xeon).", "r²SCAN relaxation, 125 runs (158 atoms): 82 to 870 s each on 16 vCPUs (AMD EPYC, Intel Xeon).", "HSE06 single point, 4 runs (158 atoms): 416 to 994 s each on 16 vCPUs (AMD EPYC, Intel Xeon)."]}